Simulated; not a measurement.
{"formula": "Ca2Cu3Al9", "space_group": "C2/c", "property": "orbital make-up of the electronic states", "method": {"name": "r²SCAN, with Löwdin's projections of the states", "program": "our DFT code", "known_error": "In our tests on 61 crystals, our DFT code and VASP agreed within 0.05 eV on a centre and 1 point on a share nine times in ten, but another choice of orbitals often changes a share by 10 to 60% of itself, and typically moves a centre by 0.1 eV, or by 0.3 for an early metal's d and 0.7 for a metal's p."}, "notes": ["Our DFT code projects the states on free atoms' orbitals, made orthogonal by Löwdin's method, and our own script averages over energy, so counts and shares are approximate.", "A shell's centre is the mean energy of the middle 80% of its filled states, over all its element's atoms, and its marks are the means around their 10% and 90% points. Its count includes its share of the bonds, so a formally empty shell has one too.", "Energies are from the Fermi level, and states are counted down to −12 eV, or −17 for Al 3p. A shell may have gaps between its marks, so its centre is a mean and needn't be a level. Weight in a distant band can pull a mark far out, and the centre too.", "Densities of states are of both spins, and are converged to about 5%, except beside narrow peaks and in dips. Those at the Fermi level are averaged over about 0.1 eV, so beside a steep edge they take in its tail.", "The rest of the states lies in shells that aren't named, such as most elements' outer s, or in no orbital, as between the atoms. Most metals' empty p shells aren't projected on, so their neighbours' counts and shares take in part of that weight.", "The empty d shell of Ca is projected on for the shares, and not for the counts.", "The d shell of Ca is wide enough to take in part of the neighbours' states, so its weight at the Fermi level can be too high."], "values": {"filled_shells": {"Cu 3d": {"electrons_per_atom": 9.7, "centre_eV": -4.43, "lower_mark_eV": -5.2, "upper_mark_eV": -3.5}, "Al 3p": {"electrons_per_atom": 2.4, "centre_eV": -4.0, "lower_mark_eV": -8.1, "upper_mark_eV": -1.1}}, "states_at_the_fermi_level_per_eV_per_atom": 0.38, "mean_states_per_eV_per_atom_in_ranges_from_the_fermi_level": {"−1.5 to 0 eV": 0.24, "−0.3 to 0 eV": 0.33, "0 to 0.3 eV": 0.41, "0 to 1.5 eV": 0.47}, "shares_at_the_fermi_level_percent": {"Al 3p": 45, "Ca 3d": 17, "Cu 3d": 8, "the rest": 30}, "states_at_the_fermi_level_per_eV_per_atom_of_its_element": {"Ca 3d": 0.44, "Cu 3d": 0.14, "Al 3p": 0.27}}, "structure": {"cell": {"a": 13.197, "b": 7.523, "c": 10.507, "beta": 115.28}, "sites": [["Ca", "8f", 0.1702, 0.0825, 0.2495], ["Cu", "4c", 0.25, 0.25, 0], ["Cu", "8f", 0.0868, 0.2408, 0.502], ["Al", "4e", 0, 0.3703, 0.25], ["Al", "8f", 0.0591, 0.084, 0.9262], ["Al", "8f", 0.0978, 0.4146, 0.0448], ["Al", "8f", 0.1012, 0.3192, 0.7464], ["Al", "8f", 0.2242, 0.4173, 0.4298]], "relaxed_in": "r²SCAN", "starting_structure": "a calculated one from the Alexandria database"}, "ground_state": {"method": "r²SCAN", "program": "our DFT code", "energy_above_hull_meV_per_atom": 90, "magnetic_order": "none"}, "notes_on_the_results": {"notes": ["Within 1.5 eV of the Fermi level the density of states, per eV and atom and averaged over about 0.1 eV, is highest (0.52) at +0.95 eV. Within 1.5 eV of the Fermi level it is lowest (0.14) at −0.70 eV."]}, "run_times": {"this_property": ["Our DFT code, r²SCAN single point with density of states, 2 runs (28 atoms, 6×6×6 k-mesh, 11×11×11 k-mesh for the density of states): 4.3 to 5.4 min each on 16 vCPUs (Intel Xeon).", "Of these, the runs added for the analysis of the shells (methods run: r²SCAN) used 86 vCPU-minutes.", "Of these, the runs added for the analysis of the Fermi level (methods run: r²SCAN) used 69 vCPU-minutes.", "A calculation may also rest on runs that weren't added for it."]}}